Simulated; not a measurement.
{"formula": "V2MnGa2", "space_group": "C2/m", "property": "magnetocrystalline anisotropy and orbital moments", "method": {"name": "r²SCAN with spin–orbit coupling, in the projected form, by second variation, summed by tetrahedra, without the spins' canting", "program": "dft", "known_error": "On 20 ferromagnetic metals in our tests, given their measured structures and orders, it had the measured easy direction for 16 and the anisotropy constant within a factor of two for 10, but another order can reverse its sign. r²SCAN has no unique form for spins that can tilt. On 60 random magnets with small cells, in the DFT code but with smearing, older PAW data and coarser k-meshes, the spin–orbit part in its multicollinear form, which we trust less, differed from the projected form's by a median of 21%, and had the other sign for 6."}, "notes": ["In the calculated order, spins are opposed in all of the V–V pairs at 2.56 Å and in all of the Mn–V pairs at 2.59 Å. The real crystal's pattern can be another.", "The anisotropy is for 0 K, and includes the dipolar energy. We haven't tested the orbital moments against measurements.", "The remaining notes are on the crystal's structure and ground state.", "r²SCAN can give a metal moments that are too large, or that the real one lacks, and can choose the wrong order.", "r²SCAN's large moments on V made several metals' volumes over 5% too large in our tests."], "structure": {"cell": {"a": 9.121, "b": 3.229, "c": 6.542, "beta": 133.4}, "sites": [["V", "4i", 0.3971, 0, 0.6106], ["Mn", "2a", 0, 0, 0], ["Ga", "4i", 0.2026, 0, 0.7927]], "relaxed_in": "r²SCAN", "starting_structure": "a calculated one from the Alexandria database"}, "values": {"anisotropy_constant_MJ_per_m3": 0.42, "anisotropy_energy_meV_per_magnetic_atom": 0.061, "easy_axis": "[1 0 0.56]", "hard_axis": "b", "direction_is_clear_of_the_k_point_error": true, "orbital_moments_μB": {"spins along [1 0 0.56]": {"V": -0.023, "Mn": 0.012}, "spins along [0.28 0 1]": {"V": -0.018, "Mn": 0.01}}}, "ground_state": {"method": "r²SCAN", "program": "dft", "energy_above_hull_meV_per_atom": 64, "magnetic_order": "antiferromagnetic"}, "notes_on_the_results": {"notes": ["Spin–orbit coupling is added to the collinear state by second variation. In r²SCAN the spin moments within atomic spheres are V ±1.56, Mn ±2.99, Ga ±0.04 μB. The magnetic atoms are taken to be those of V and Mn.", "The easiest direction is [1 0 0.56]. Spins along [0.28 0 1] cost 0.061 meV per magnetic atom more, and along b, the hardest, 0.063. The barrier between the first two is K = 0.42 MJ/m³, to within about 0.01 from the k-points and how they are summed.", "In meV per magnetic atom, the energy along [0.28 0 1] less that along [1 0 0.56] is made of +0.0284 from spin–orbit coupling in second variation with smearing, +0.0021 from removing the smearing and +0.0302 from the dipolar fields between the atoms (without a sample's shape). Half the change in each element's spin–orbit energy is V −0.0012, Mn +0.0240, Ga +0.0048. That splits what two elements cause together equally between them, and would add up to the first part if second order were exact.", "Orbital moments are means over a site's atoms, projected on orthogonalised (Löwdin) atomic orbitals, in second variation, and positive where parallel to the atom's spin.", "The dipolar part is summed over the spin density of the run without spin–orbit coupling. It leaves out each atom's field on itself, taking an atom to be all the points that lie nearest to it. With touching spheres as the atoms, it would be +0.0309 meV per magnetic atom, in place of +0.0302.", "In its projected form, r²SCAN sees the spin density only along the direction that is being tested, so a tilt of the spins away from that direction has no exchange field. Symmetry lets the spins cant when they lie along some of these directions. The projected form leaves out the energy of that canting, which can exceed the whole anisotropy, and reverse its sign.", "The finest k-mesh has 2,048 points. The directions' energies are summed on it by tetrahedra, which have no smearing but converge more slowly with the k-mesh. The density, the spin and orbital moments and the elements' shares have a Gaussian smearing of 0.1 eV. The PAW data and the cutoff, of 528 eV, are the defaults of the DFT code."]}, "run_times": {"this_property": ["r²SCAN single point (10 atoms, 256 k-points, spin-polarised): 24 s on 4 vCPUs (Intel Xeon).", "NumPy and SciPy, dipolar sum over the spin density: 3 s on 4 vCPUs (Intel Xeon).", "r²SCAN single point with force-theorem magnetic anisotropy, continued from the converged state (10 atoms, 256 k-points, 2,048-point k-mesh for the non-self-consistent bands, spin-polarised): 6.8 min on 4 vCPUs (Intel Xeon).", "Together these used 29 vCPU-minutes."]}}